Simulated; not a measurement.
{"film": "amorphous Ga–Zn oxide (Ga:Zn = 2:1)", "defect": "one H in an oxygen vacancy", "method": "Plane-wave PAW DFT in VASP 6.6.1, with the potentials In_d, Ga_d_GW, Zn, O and H, at 450 eV, in a periodic amorphous cell of about 72 metal atoms, made self-consistent at the one k-point (¼, ¼, ¼). Each run begins with a rough one in PBEsol, which in a charged cell gives a BRMIX warning, as it starts from neutral atoms. Every run is a single point at a structure that r²SCAN relaxed in our DFT code, in a cell that a learned potential had quenched. A defect's structure is a minimum from a search about one site. It needn't be the lowest there, nor its charge the stable one. The cell has one defect for about 100 O, and a uniform background cancels any charge. Its O are matched to the perfect film's by the least movement, which also names any vacant site, and a distance from the defect is from the nearest of that site and its H. r²SCAN and LAK are meta-GGAs, and HSE06 is a screened hybrid. A quadrupole coupling, as NMR sees it, is C_Q = eQV_zz/h, where V_zz is the largest principal value in size of the electric field gradient at the nucleus, with the atoms at rest and no spin. η is that tensor's asymmetry, from 0 to 1, and near 1 the sign of C_Q means little. Q is 2.85783 for ²H, −25.58 for ¹⁷O, 772 for ¹¹⁵In, 107 for ⁷¹Ga and 122 for ⁶⁷Zn, in mb (Pyykkö, Mol. Phys. 116, 1328, 2018), the last good to 8%. The cores are frozen, so their polarisation is left out. The atoms described are any H, any hydroxyl's O, the nearest metal to any H on metal and, where electrons are trapped, the nearby metal or pair of metals whose spheres gain most s electrons in r²SCAN. Beside an H, those must also match the metals that hold the electrons in our DFT code. If that leaves no O or no metal, the most changed one is added, which is that within 4 Å whose 1s level the defect moves most, up or down. In, Ga and Zn count as bonded to O within 2.65, 2.35 and 2.5 Å, and to H within 2.45, 2.2 and 2.25, and H to O within 1.3.", "film's_making": "The film is modelled by 8 cubic, periodic and stoichiometric cells of 168 atoms, with no surface and no hydrogen of their own. A learned potential cooled each from a melt, at 10 K/ps from 1,900 to 700 K, at no pressure. r²SCAN relaxed the cells to zero pressure, though a cube keeps a shear stress of about 1 GPa, and aged them: it put a vacancy (neutral, and +2) or a proton at each O, or a hydride beside each metal atom, relaxed, undid that and relaxed again, and kept any form that was over 0.04 eV lower with no O–O or metal–metal bond. A wider search can still find lower ones. A sputtered or ALD film isn't made so, and its structure may differ.", "known_errors": "Against PySCF's r²SCAN with all electrons in 11 small molecules, the gradients at In, Ga and Zn were on average 10 to 12% too small with the usual potentials, and 2 to 4% with semicore ones, which free the next s and p shells. With either they were about 4% too small at O, and 3% too large at H. In four cells of amorphous InGaZnO₄, semicore potentials raised In's by 10%, Ga's by 9% and Zn's by 4%. No value here is corrected for that. In five defects' cells with the usual potentials, a cutoff of 600 eV or four k-points moved an element's in r²SCAN by under 1% on average. No larger cell was tried, and no second code has repeated a film.", "lab_check": "Against seven measured couplings of Zn, Ga and O in crystalline oxides and hydroxides, r²SCAN's median miss was 20%, which misses our bar of 15%, LAK's 20% and HSE06's 18%. r²SCAN's were 20 to 26% too small at three Ga, 43% at the one Zn, and up to 17% too large at three O. With semicore potentials, which we tried afterwards, its median miss was 18%. We found none at In or H, or in a film.", "series": "Quadrupole couplings: single H atoms in oxygen vacancies in amorphous Ga–Zn oxide (Ga:Zn = 2:1)", "cell": {"name": "cell 7, site 112", "atoms_with_no_defect": "Ga48 Zn24 O96", "side_Å": 12.9, "film's_density_g/cm³": 5.08}, "charge": "+1", "hydrogen_is": "H on metal", "metals_about_the_vacant_site_in_the_perfect_film": "Ga2Zn", "atoms_within_4_Å_of_the_defect_or_described_below,_by_their_numbers_in_this_cell,_xyz_in_Å": "the vacant site: -0.33 -0.10 0.15; H 167: 0.00 0.00 0.00; Ga 41: 0.95 -1.35 0.02; Zn 51: -0.94 0.78 -1.17; O 87: 2.09 -0.65 1.47; O 107: 0.11 -2.05 -1.67; O 91: 0.04 -2.54 1.20; O 86: -2.82 0.71 -0.76; O 108: -0.75 2.64 -0.73; O 106: 0.03 0.61 -2.89; Ga 36: 1.44 0.66 2.54; O 161: 0.89 2.26 1.85; O 122: 2.61 -1.37 -0.87; Ga 38: 0.73 3.03 0.22; O 166: -2.79 -0.63 2.13; Ga 13: -3.57 -0.43 0.50; Ga 8: 0.67 -1.07 -3.16; O 137: -3.16 -1.99 -0.49; O 82: 0.36 -0.39 3.66; Ga 34: 0.19 -2.15 3.05; O 164: 2.23 2.88 -0.83", "nuclei": [{"nucleus": "²H of atom 167", "is": "an H on metal", "neighbours_(and_how_many_O_each_metal_has)": "Ga at 1.65 Å (4 O), Zn at 1.69 Å (3 O); nearest O at 2.63 and 2.64 Å", "C_Q_MHz": {"r²SCAN": 0.083, "LAK": 0.085, "HSE06": 0.085}, "η": {"r²SCAN": 0.26, "LAK": 0.26, "HSE06": 0.26}}, {"nucleus": "¹⁷O of atom 82", "is": "the most changed O within 4 Å", "neighbours_(and_how_many_O_each_metal_has)": "Ga at 1.86 Å (4 O), Ga at 1.87 Å (4 O), Ga at 1.88 Å (4 O)", "from_the_defect_Å": 3.59, "in_the_perfect_film": "Ga at 1.89 Å (4 O), Ga at 1.91 Å (4 O), Ga at 1.92 Å (4 O), Zn at 2.41 Å (4 O)", "moved_from_there_Å": 0.22, "in_the_perfect_film_in_r²SCAN": {"C_Q_MHz": 3.44, "η": 0.54}, "C_Q_MHz": {"r²SCAN": 5.63, "LAK": 5.27, "HSE06": 5.82}, "η": {"r²SCAN": 0.16, "LAK": 0.17, "HSE06": 0.16}}, {"nucleus": "⁷¹Ga of atom 41", "is": "the nearest metal to an H on metal", "neighbours": "O at 1.88, 1.90, 1.97 and 2.01 Å; H at 1.65 Å; nearest metal Ga at 2.94 Å", "from_the_defect_Å": 1.65, "in_the_perfect_film": "O at 1.84, 1.88, 1.91, 1.97 and 2.02 Å; nearest metal Ga at 2.94 Å", "moved_from_there_Å": 0.07, "in_the_perfect_film_in_r²SCAN": {"C_Q_MHz": -17.4, "η": 0.55}, "C_Q_MHz": {"r²SCAN": -10.2, "LAK": -10.3, "HSE06": -10.7}, "η": {"r²SCAN": 0.58, "LAK": 0.54, "HSE06": 0.6}}], "other_atoms_within_4_Å": {"columns": "the atom (and its neighbours), its distance from the defect in Å, C_Q in MHz in the perfect film in r²SCAN, the same here in r²SCAN, LAK and HSE06, and η here in r²SCAN", "rows": ["Zn 51 (3 O and 1 H, was 4 O) 1.69 16.1 12.2 12.0 12.5 0.92", "O 87 (Ga3) 2.64 -3.91 4.58 4.26 4.74 0.54", "O 107 (Ga3) 2.64 5.71 5.36 5.02 5.56 0.35", "O 91 (Ga3) 2.68 5.75 6.26 5.83 6.49 0.35", "O 86 (Ga2Zn) 2.77 5.18 5.84 5.44 6.05 0.20", "O 108 (GaZn2, was GaZn3) 2.84 3.76 4.24 3.98 4.39 0.23", "O 106 (Ga2Zn) 2.96 5.42 5.54 5.08 5.76 0.45", "Ga 36 (4 O) 2.99 -23.2 -17.0 -17.0 -17.7 0.44", "O 161 (Ga2Zn) 3.06 -4.40 -4.49 -4.18 -4.69 0.84", "O 122 (Ga2Zn) 3.07 3.98 4.12 3.73 4.33 0.64", "Ga 38 (4 O) 3.12 12.3 14.6 14.6 15.2 0.53", "O 166 (GaZn2) 3.21 -4.41 -3.73 -3.48 -3.88 0.88", "Ga 13 (4 O) 3.28 18.6 19.3 19.3 20.0 0.71", "Ga 8 (4 O) 3.40 15.8 16.0 16.1 16.7 0.91", "O 137 (Ga2Zn) 3.47 4.69 5.16 4.79 5.34 0.29", "Ga 34 (4 O) 3.59 -18.1 -13.9 -13.8 -14.5 0.73", "O 164 (Ga3) 3.73 3.95 4.03 3.72 4.17 0.17"]}, "run_times": ["r²SCAN ground state, with core levels and field gradients, in VASP, 2 runs (168 atoms): 404 to 568 s each on 16 vCPUs (AMD EPYC, Intel Xeon).", "LAK ground state, with core levels and field gradients, in VASP (168 atoms): 548 s on 16 vCPUs (AMD EPYC).", "HSE06 ground state, with core levels and field gradients, in VASP (168 atoms): 3,463 s on 16 vCPUs (Intel Xeon)."]}